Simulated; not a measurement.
{"formula": "Ni3Zn2", "space_group": "Fdd2", "property": "plasma frequency and Fermi velocity", "method": {"name": "r²SCAN", "program": "The DFT code and BoltzTraP2 26.3.1", "known_error": "In our tests on 28 metals, its plasma frequencies missed the measured ones by 13% in the median and were mostly too high, most of all in the magnets Fe and FeSn, at 1.7 and 2.6 times the measured."}, "notes": ["BoltzTraP2 interpolated the bands from 4242 irreducible k-points. The sums over the Fermi surface are at 300 K, without spin–orbit coupling. The plasma frequency is Drude's, unscreened. All electrons are taken to have one mean free path λ, which isn't calculated. Correlations that make electrons heavier are left out.", "These are the figures of the magnetic order that is given, and can change much with that order."], "caution": "The crystal's structure or ground state is in some doubt; see the notes after the results.", "structure": {"cell": {"a": 8.497, "b": 12.097, "c": 4.464}, "sites": [["Ni", "8a", 0, 0, 0], ["Ni", "16b", 0.0362, 0.0985, 0.4729], ["Zn", "16b", 0.025, 0.1998, 0.9492]], "relaxed_in": "r²SCAN", "starting_structure": "a calculated one from the Alexandria database"}, "values": {"plasma_frequency_eV": 3.85, "rms_fermi_velocity_1e5_m_per_s": 3.33, "resistivity_times_mean_free_path_1e-16_ohm_m2": 12.0, "lowest_plasma_frequency_eV": 3.44, "highest_plasma_frequency_eV": 4.38, "resistivity_times_mean_free_path_along_best_axis_1e-16_ohm_m2": 9.7, "resistivity_times_mean_free_path_along_worst_axis_1e-16_ohm_m2": 15.7}, "ground_state": {"method": "r²SCAN", "program": "dft", "energy_above_hull_meV_per_atom": 108, "magnetic_order": "antiferromagnetic", "kind_of_order_is_decided_in_this_method": false}, "notes_on_the_results": {"notes": ["The plasma frequency is 4.38 eV along a, 3.66 along c and 3.44 along b, with a root mean square of 3.85. On their own k-mesh, these sums have 0.59 states per eV and atom at the Fermi level.", "The resistivity times λ is 9.70 × 10⁻¹⁶ Ω m² along a, 12.1 along c and 15.7 along b, with a harmonic mean of 12.0.", "The remaining notes are on the crystal's structure and ground state.", "The magnetic order is undecided, since the lowest states are too close to rank with confidence. Only some starts reach its moments, and DFT often gives such a metal moments that the real one lacks, so this one's may not be real."]}, "run_times": {"this_property": ["r²SCAN single point with band energies, 16 runs (10 atoms, 768 k-points, spin-polarised): from 39 s (bands at 467 k-points) to 3.8 min (bands at 530 k-points) on 16 vCPUs, summing to 27 min.", "BoltzTraP2, band interpolation and Boltzmann transport, 3 runs (10 atoms, 16 bands): from 7 s (184 irreducible k-points) to 16 s (1,403 irreducible k-points) on 4 vCPUs (Intel Xeon), summing to 34 s.", "BoltzTraP2, band interpolation and Boltzmann transport (10 atoms, 16 bands, 4,242 irreducible k-points): 55 s on 32 vCPUs (Intel Xeon).", "Together these used 7.8 vCPU-hours."]}}